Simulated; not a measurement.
{"formula": "Sr2GaO3Br", "space_group": "P4/nmm", "property": "orbital make-up of the electronic states", "method": {"name": "r²SCAN+rVV10, with Löwdin's projections of the states", "program": "our DFT code", "known_error": "In our tests on 61 crystals, our DFT code and VASP agreed within 0.05 eV on a centre and 1 point on a share nine times in ten, but another choice of orbitals often changes a share by 10 to 60% of itself, and typically moves a centre by 0.1 eV, or by 0.3 for an early metal's d and 0.7 for a metal's p."}, "notes": ["Our DFT code projects the states on free atoms' orbitals, made orthogonal by Löwdin's method, and our own script averages over energy, so counts and shares are approximate.", "A shell's centre is the mean energy of the middle 80% of its filled states, over all its element's atoms, and its marks are the means around their 10% and 90% points. Its count includes its share of the bonds, so a formally empty shell has one too.", "What a shell has below the lowest energy that is counted, as in the 2s bands of N, O and F, is left out, so its count can be short.", "Energies are from the valence-band top, and states are counted down to −12 eV, or −17 for Ga 4s. A shell may have gaps between its marks, so its centre is a mean and needn't be a level. Weight in a distant band can pull a mark far out, and the centre too.", "The shares of the highest filled and the lowest empty state are means over any states that are degenerate with them. Those within 0.3 eV can differ, since a flatter band nearby can outweigh that state.", "The rest of the states lies in shells that aren't named, such as most elements' outer s, or in no orbital, as between the atoms. At the lowest empty state it is so large that the named shells are a poor description. Most metals' empty p shells aren't projected on, so their neighbours' counts and shares take in part of that weight.", "The empty d shell of Sr is projected on for the shares, and not for the counts.", "The d shell of Sr is wide enough to take in part of the neighbours' states, so its weight in the filled states can be too high.", "These states are calculated without spin–orbit coupling, which would split Br 4p.", "The remaining notes are on the crystal's structure and ground state.", "The gap in r²SCAN+rVV10 is typically 20 to 30% too narrow, by our tests."], "structure": {"origin_choice": 2, "cell": {"a": 3.88, "c": 15.373}, "sites": [["Sr", "2c", 0.25, 0.25, 0.0883], ["Sr", "2c", 0.25, 0.25, 0.321], ["Ga", "2c", 0.25, 0.25, 0.8084], ["O", "2c", 0.25, 0.25, 0.9299], ["O", "4f", 0.75, 0.25, 0.215], ["Br", "2c", 0.25, 0.25, 0.5863]], "relaxed_in": "r²SCAN+rVV10", "starting_structure": "a calculated one, made by putting other elements into a structure from the Materials Project or the Crystallography Open Database and relaxing it with the learned potential PET-OMat"}, "values": {"filled_shells": {"Ga 4s": {"electrons_per_atom": 0.5, "centre_eV": -5.9, "lower_mark_eV": -8.0, "upper_mark_eV": -4.1}, "Ga 4p": {"electrons_per_atom": 0.8, "centre_eV": -3.39, "lower_mark_eV": -5.1, "upper_mark_eV": -2.0}, "O 2p": {"electrons_per_atom": 5.2, "centre_eV": -1.85, "lower_mark_eV": -4.3, "upper_mark_eV": -0.7}, "Br 4p": {"electrons_per_atom": 5.7, "centre_eV": -1.84, "lower_mark_eV": -2.9, "upper_mark_eV": -1.0}}, "shares_within_0.3_eV_of_the_valence_band_top_percent": {"O 2p": 95, "Sr 4d": 2, "Br 4p": 1, "the rest": 1}, "shares_within_0.3_eV_of_the_conduction_band_bottom_percent": {"Ga 4s": 38, "Ga 4p": 8, "O 2p": 8, "Br 4p": 6, "Sr 4d": 2, "the rest": 38}, "shares_of_the_highest_filled_state_percent": {"O 2p": 97, "Sr 4d": 3, "the rest": 1}, "shares_of_the_lowest_empty_state_percent": {"Ga 4s": 36, "Ga 4p": 8, "O 2p": 5, "Br 4p": 5, "Sr 4d": 1, "the rest": 45}}, "ground_state": {"method": "r²SCAN+rVV10", "program": "our DFT code", "energy_above_hull_meV_per_atom": 0, "magnetic_order": "none"}, "run_times": {"this_property": ["Our DFT code, r²SCAN+rVV10 single point with density of states, 2 runs (14 atoms, 147 k-points, 784-point k-mesh for the density of states): 24 to 25 s each on 16 vCPUs (Intel Xeon).", "Of these, the runs added for the analysis of the shells (methods run: r²SCAN+rVV10) used 6.7 vCPU-minutes.", "Of these, the runs added for the analysis of the band edges (methods run: r²SCAN+rVV10) used 6.4 vCPU-minutes.", "A calculation may also rest on runs that weren't added for it."]}}